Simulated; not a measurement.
{"subject": "Diffusion of Si along the Σ9 (221)[1-10] symmetric tilt boundary of W (bcc)", "series": ["Solutes and the host's own atoms diffusing along the Σ9 (221)[1-10] symmetric tilt boundary of W (bcc), in which the moving element changes", "Diffusion of Si along grain boundaries of W (bcc), in which the boundary changes", "Diffusion of Si along the Σ9 (221)[1-10] symmetric tilt boundary of metals, in which the host changes"], "method": "Plane-wave PAW r²SCAN, at a cutoff of 330 eV, with no spin–orbit coupling, zero-point energy, tunnelling or entropy. The periodic cell has 148 sites and one defect, 7.1 Å from its images. Its size is fixed, as are the atoms at its second boundary, 13.3 Å away. The perfect crystal's cell has 128 sites, and meshes that are about as dense. A learned potential proposed the defect's forms and the hops between them, some of several atoms at once, within about 4.5 Å of the boundary. An optimiser of ours then relaxed on r²SCAN's forces the forms that might be lowest, and the forms and saddles of the lowest routes, aiming at 0.03 eV/Å, on 4 k-points and with a Gaussian smearing of 0.25 eV. Those runs had no spin. It passed by those of the host's hops that the potential, corrected by the case's DFT results, put about 0.3 eV or more under their route's top. For some lesser hop it found only a path that stays under the route's top, and no saddle. Hops in which atoms pass from site to site in a ring round the cell were left out. Each relaxed hop was traced from end to end, in steps that move no atom by more than about 1 Å, so a short one may have no points but its ends and its top. No frequencies were calculated. Each energy is a single point on 23 k-points, with a search for lower electronic states, extrapolated from a smearing of 0.15 eV. There the program solves a few k-points and interpolates to the rest, and the search's trials take a coarser mesh. The other methods are such single points on r²SCAN's deciding structures, on 23 k-points, scaled to their own volume of W: PBEsol (330 eV, lengths × 0.9952) and RPBE (330 eV, lengths × 1.0091). Lengths, charges and moments are r²SCAN's. A route is a chain of hops that carries Si on without end, at least partly along the named direction, and its migration barrier is its highest point over that defect's lowest form. A guest and its vacancy or extra atom travel together, within about half the cell's width, so routes on which they part are left out. Each activation energy counts from the lowest state in its own cell, so where the boundary binds the mover it can have a higher one than the crystal and still carry more. An activation energy adds the cost of forming that defect from the lowest state of Si in the same cell, with the host's atoms taken from or given to the perfect crystal.", "known_errors": "In random cases without a gap, a second search, twice as hard and on another potential, changed the easiest direction's value by 0.03 eV on average (2% of the mean value), and by over 0.1 eV in 4 of 32, and the other direction's by 0.02 eV on average (1% of the mean value), and by over 0.1 eV in 3 of 32. In tests, mostly of metals' grain boundaries, a new search in a cell of about twice the area changed the easiest direction's value by 0.15 eV on average (8% of the mean value), and by over 0.1 eV in 7 of 12, and the other direction's by 0.13 eV on average (6% of the mean value), and by over 0.1 eV in 3 of 11. One ordered boundary or interface at 0 K isn't a real one, which is more disordered and has many routes.", "lab_check": "This sort missed its lab check, of activation energies in metals. Differences between guests in one metal were off by 0.41 eV, or 148% of their measured size. Differences between metals' self-diffusion were off by 0.50 eV, or 54% of their measured size. Most guests' measurements are of the triple product, which includes segregation, and were compared with the route's top over the guest in the perfect crystal. The median of three of our higher-energy boundaries stood for a polycrystal. Each was taken in its easiest direction, though a real polycrystal needs the harder ones too.", "clean_boundary": {"method": "r²SCAN", "crystal": "bcc", "sigma": 9, "disorientation_deg": 38.94, "energy_J_m2": 2.921, "excess_volume_A": 0.24, "work_of_separation_J_m2": 4.91, "roomiest_hole_radius_A": 2.18, "roomiest_hole_radius_in_the_bulk_A": 1.77, "repeat_in_coincidence_cells": 3, "found_by": "A search of 2,034 trials on interatomic potentials, ranked by the learned PET-MAD, varied the grains' slide, the boundary's number of atoms and its repeat, at the crystal's composition. r²SCAN relaxed the lowest candidates, and this is the lowest of those that ended soundly, or the simplest that ties with it. Another form lies within 3% of its energy."}, "doubts": ["Some of these results are doubtful; see the notes after them."], "in_the_perfect_crystal": [{"defect": "Si on a site", "searched": {"PET-MAD": {"starts": 5, "forms": 1}, "r²SCAN": {"forms": 1}}, "forms": [{"form": "A", "Si": {"neighbours_A": {"W": [2.75, 2.75, 2.75, 2.75, 2.75, 2.75, 2.75, 2.75, 3.14, 3.14, 3.14, 3.14, 3.14, 3.14]}, "next_atom_beyond_those_A": 4.48, "Voronoi_volume_A3": 15.9, "from_the_nearest_W_site_A": 0.0, "Bader_charge_e": -0.4}, "over_the_lowest_form_eV": {"r²SCAN": 0.0}}], "lowest_form_over_the_lowest_state_of_Si_here_eV": {"r²SCAN": 0.0, "PBEsol": 0.0, "RPBE": 0.0}}, {"defect": "Si in place of W, with one W vacancy", "searched": {"PET-MAD": {"starts": 25, "forms": 5, "paths": 8}, "r²SCAN": {"forms": 2, "paths": 2}}, "forms": [{"form": "A", "Si": {"neighbours_A": {"W": [2.7, 2.7, 2.7, 2.8, 2.8, 2.8, 2.91, 3.01, 3.01, 3.01, 3.26, 3.26, 3.26]}, "next_atom_beyond_those_A": 4.3, "Voronoi_volume_A3": 17.7, "from_the_nearest_W_site_A": 0.19, "Bader_charge_e": -0.38}, "emptiest_W_site_before_it_was_emptied": {"neighbours_A": {"W": [2.74, 2.74, 2.74, 2.74, 2.74, 2.74, 2.74, 2.74, 3.17, 3.17, 3.17, 3.17, 3.17, 3.17]}, "next_atom_beyond_those_A": 4.48, "Voronoi_volume_A3": 15.9}, "nearest_atom_to_that_site_now_A": 2.56, "Si_to_that_A": 2.56, "over_the_lowest_form_eV": {"r²SCAN": 0.0}}, {"form": "B", "Si": {"neighbours_A": {"W": [2.72, 2.72, 2.72, 2.72, 2.77, 2.77, 2.77, 2.77, 3.13, 3.13, 3.13, 3.13, 3.18]}, "next_atom_beyond_those_A": 4.43, "Voronoi_volume_A3": 16.1, "from_the_nearest_W_site_A": 0.04, "Bader_charge_e": -0.48}, "emptiest_W_site_before_it_was_emptied": {"neighbours_A": {"W": [2.74, 2.74, 2.74, 2.74, 2.74, 2.74, 2.74, 2.74, 3.17, 3.17, 3.17, 3.17, 3.17, 3.17]}, "next_atom_beyond_those_A": 4.48, "Voronoi_volume_A3": 15.9}, "nearest_atom_to_that_site_now_A": 2.71, "Si_to_that_A": 3.13, "over_the_lowest_form_eV": {"r²SCAN": 0.31}}], "lowest_form_over_the_lowest_state_of_Si_here_eV": {"r²SCAN": 3.23, "PBEsol": 3.13, "RPBE": 2.9}, "main_hops": [{"hop": 1, "between_forms": ["A", "A"], "atoms_that_move_A": [["Si", 2.37]], "Si_at_the_top": {"neighbours_A": {"W": [2.62, 2.62, 2.62, 2.62, 2.62, 2.62]}, "next_atom_beyond_those_A": 3.43, "Voronoi_volume_A3": 19.1, "Bader_charge_e": -0.27}, "top_over_its_two_ends_eV": {"r²SCAN": [0.36, 0.36]}, "top_over_the_lowest_form_eV": {"r²SCAN": 0.36}}, {"hop": 2, "between_forms": ["A", "B"], "atoms_that_move_A": [["W", 2.68]], "W_at_the_top": {"neighbours_A": {"W": [2.64, 2.64, 2.7, 2.72, 2.72], "Si": [2.65]}, "next_atom_beyond_those_A": 3.22, "Voronoi_volume_A3": 19.4, "Bader_charge_e": 0.14}, "top_over_its_two_ends_eV": {"r²SCAN": [2.02, 1.71]}, "top_over_the_lowest_form_eV": {"r²SCAN": 2.02}}], "lowest_route_in_any_direction": {"hops_in_a_repeat": 5, "repeat_A": 2.74, "highest_hop": 2, "migration_barrier_eV": {"r²SCAN": 2.02, "PBEsol": 1.84, "RPBE": 1.79}}}, {"defect": "Si as an interstitial, or on a site beside an interstitial W atom", "not_calculated": "The learned potential put this defect's forms, and any routes that it found, over 1 eV above another's."}], "at_the_boundary": [{"defect": "Si on a site", "searched": {"PET-MAD": {"starts": 64, "forms": 49}, "r²SCAN": {"forms": 7}}, "forms": [{"form": "A", "Si": {"height_A": 2.33, "neighbours_A": {"W": [2.44, 2.46, 2.52, 2.61, 2.64, 2.65, 2.66, 2.83, 2.88, 3.1]}, "next_atom_beyond_those_A": 3.53, "Voronoi_volume_A3": 14.1, "from_the_nearest_W_site_A": 0.35, "Bader_charge_e": -0.6}, "over_the_lowest_form_eV": {"r²SCAN": 0.0}}], "lowest_form_over_the_lowest_state_of_Si_here_eV": {"r²SCAN": 0.0, "PBEsol": 0.0, "RPBE": 0.0}}, {"defect": "Si in place of W, with one W vacancy", "searched": {"PET-MAD": {"starts": 421, "forms": 561, "paths": 856}, "r²SCAN": {"forms": 78, "paths": 28, "further_tops_looked_at": 29}}, "forms": [{"form": "A", "Si": {"height_A": 1.08, "neighbours_A": {"W": [2.45, 2.45, 2.6, 2.62, 2.65, 2.74, 2.77, 2.87, 2.88, 2.93]}, "next_atom_beyond_those_A": 3.42, "Voronoi_volume_A3": 14.6, "from_the_nearest_W_site_A": 0.36, "Bader_charge_e": -0.5}, "emptiest_W_site_before_it_was_emptied": {"height_A": 2.0, "neighbours_A": {"W": [2.51, 2.63, 2.66, 2.67, 2.72, 2.73, 2.77]}, "next_atom_beyond_those_A": 3.08, "Voronoi_volume_A3": 16.1}, "nearest_atom_to_that_site_now_A": 1.69, "Si_to_that_A": 2.8, "host_atoms_well_off_their_sites": 2, "over_the_lowest_form_eV": {"r²SCAN": 0.0}}, {"form": "B", "Si": {"height_A": 1.06, "neighbours_A": {"W": [2.45, 2.45, 2.6, 2.61, 2.66, 2.72, 2.77, 2.85, 2.86, 2.96]}, "next_atom_beyond_those_A": 3.41, "Voronoi_volume_A3": 14.6, "from_the_nearest_W_site_A": 0.2, "Bader_charge_e": -0.5}, "emptiest_W_site_before_it_was_emptied": {"height_A": 2.02, "neighbours_A": {"W": [2.51, 2.63, 2.66, 2.69, 2.7, 2.74, 2.74, 3.0, 3.08, 3.09, 3.22]}, "next_atom_beyond_those_A": 3.61, "Voronoi_volume_A3": 16.0}, "nearest_atom_to_that_site_now_A": 1.71, "Si_to_that_A": 2.84, "host_atoms_well_off_their_sites": 2, "over_the_lowest_form_eV": {"r²SCAN": 0.04}}, {"form": "C", "Si": {"height_A": 1.08, "neighbours_A": {"W": [2.45, 2.45, 2.59, 2.62, 2.64, 2.74, 2.76, 2.88, 2.88, 2.94]}, "next_atom_beyond_those_A": 3.41, "Voronoi_volume_A3": 14.7, "from_the_nearest_W_site_A": 0.23, "Bader_charge_e": -0.5}, "emptiest_W_site_before_it_was_emptied": {"height_A": 1.93, "neighbours_A": {"W": [2.58, 2.62, 2.71, 2.72, 2.73, 2.73, 2.83, 3.02, 3.1, 3.16, 3.19]}, "next_atom_beyond_those_A": 3.28, "Voronoi_volume_A3": 16.4}, "nearest_atom_to_that_site_now_A": 1.61, "Si_to_that_A": 2.85, "host_atoms_well_off_their_sites": 2, "over_the_lowest_form_eV": {"r²SCAN": 0.04}}, {"form": "D", "Si": {"height_A": 1.06, "neighbours_A": {"W": [2.44, 2.45, 2.59, 2.61, 2.66, 2.73, 2.78, 2.86, 2.86, 2.96]}, "next_atom_beyond_those_A": 3.41, "Voronoi_volume_A3": 14.6, "from_the_nearest_W_site_A": 0.38, "Bader_charge_e": -0.49}, "emptiest_W_site_before_it_was_emptied": {"height_A": 1.89, "neighbours_A": {"W": [2.57, 2.62, 2.68, 2.73, 2.73, 2.76, 2.84, 3.1, 3.16, 3.18, 3.19]}, "next_atom_beyond_those_A": 3.29, "Voronoi_volume_A3": 16.5}, "nearest_atom_to_that_site_now_A": 1.58, "Si_to_that_A": 2.83, "host_atoms_well_off_their_sites": 2, "over_the_lowest_form_eV": {"r²SCAN": 0.04}}, {"form": "E", "Si": {"height_A": 1.45, "neighbours_A": {"W": [2.55, 2.6, 2.65, 2.67, 2.71, 2.72, 2.76]}, "next_atom_beyond_those_A": 3.06, "Voronoi_volume_A3": 16.8, "from_the_nearest_W_site_A": 0.13, "Bader_charge_e": -0.45}, "emptiest_W_site_before_it_was_emptied": {"height_A": 0.01, "neighbours_A": {"W": [2.57, 2.58, 2.62, 2.67, 2.79, 2.81, 2.82, 2.86, 3.12, 3.17]}, "next_atom_beyond_those_A": 3.38, "Voronoi_volume_A3": 16.5}, "nearest_atom_to_that_site_now_A": 1.72, "Si_to_that_A": 4.39, "host_atoms_well_off_their_sites": 1, "over_the_lowest_form_eV": {"r²SCAN": 1.78}}, {"form": "F", "Si": {"height_A": 0.79, "neighbours_A": {"W": [2.38, 2.45, 2.49, 2.6, 2.67, 2.68, 2.75, 2.88]}, "next_atom_beyond_those_A": 3.06, "Voronoi_volume_A3": 15.3, "from_the_nearest_W_site_A": 1.38, "Bader_charge_e": -0.47}, "emptiest_W_site_before_it_was_emptied": {"height_A": 0.97, "neighbours_A": {"W": [2.51, 2.64, 2.66, 2.74, 2.76, 2.76, 2.84, 2.91, 3.02, 3.03, 3.06, 3.26]}, "next_atom_beyond_those_A": 4.0, "Voronoi_volume_A3": 15.8}, "nearest_atom_to_that_site_now_A": 2.07, "Si_to_that_A": 2.94, "host_atoms_well_off_their_sites": 1, "over_the_lowest_form_eV": {"r²SCAN": 1.8}}, {"form": "G", "Si": {"height_A": 1.5, "neighbours_A": {"W": [2.6, 2.63, 2.63, 2.63, 2.68, 2.72, 2.79, 2.96, 3.05, 3.15]}, "next_atom_beyond_those_A": 3.47, "Voronoi_volume_A3": 16.6, "from_the_nearest_W_site_A": 0.23, "Bader_charge_e": -0.41}, "emptiest_W_site_before_it_was_emptied": {"height_A": 0.01, "neighbours_A": {"W": [2.57, 2.58, 2.62, 2.67, 2.79, 2.81, 2.82, 2.86, 3.12, 3.17]}, "next_atom_beyond_those_A": 3.38, "Voronoi_volume_A3": 16.5}, "nearest_atom_to_that_site_now_A": 1.63, "Si_to_that_A": 4.41, "host_atoms_well_off_their_sites": 2, "over_the_lowest_form_eV": {"r²SCAN": 2.24}}], "main_hops": [{"hop": 1, "between_forms": ["F", "C"], "atoms_that_move_A": [["Si", 2.91], ["W", 1.48]], "Si_at_the_top": {"height_A": 0.89, "neighbours_A": {"W": [2.36, 2.39, 2.51, 2.54, 2.67]}, "next_atom_beyond_those_A": 2.96, "Voronoi_volume_A3": 17.5, "Bader_charge_e": -0.31}, "top_over_its_two_ends_eV": {"r²SCAN": [0.65, 2.42]}, "top_over_the_lowest_form_eV": {"r²SCAN": 2.46}}, {"hop": 2, "between_forms": ["G", "E"], "atoms_that_move_A": [["W", 1.35]], "W_at_the_top": {"height_A": 0.14, "neighbours_A": {"W": [2.5, 2.59, 2.67, 2.77, 2.83, 2.83, 3.11]}, "next_atom_beyond_those_A": 3.41, "Voronoi_volume_A3": 19.4, "Bader_charge_e": 0.02}, "top_over_its_two_ends_eV": {"r²SCAN": [0.23, 0.69]}, "top_over_the_lowest_form_eV": {"r²SCAN": 2.47}}], "lowest_route_along_[1-10]": {"hops_in_a_repeat": 23, "repeat_A": {"[1-10]": 2.24, "[11-4]": 6.72}, "highest_hop": 2, "migration_barrier_eV": {"r²SCAN": 2.47, "PBEsol": 2.44, "RPBE": 2.24}}, "lowest_route_along_[11-4]": {"hops_in_a_repeat": 23, "repeat_A": {"[1-10]": 2.24, "[11-4]": 6.72}, "highest_hop": 2, "migration_barrier_eV": {"r²SCAN": 2.47, "PBEsol": 2.44, "RPBE": 2.24}}}, {"defect": "Si as an interstitial, or on a site beside an interstitial W atom", "searched": {"PET-MAD": {"starts": 348, "forms": 192, "paths": 1763}, "r²SCAN": {"forms": 34, "paths": 14, "further_tops_looked_at": 32}}, "forms": [{"form": "A", "Si": {"height_A": 1.03, "neighbours_A": {"W": [2.33, 2.37, 2.41, 2.63, 2.63, 2.67, 2.74, 2.81, 2.85, 2.88, 3.01]}, "next_atom_beyond_those_A": 3.8, "Voronoi_volume_A3": 13.1, "from_the_nearest_W_site_A": 1.18, "Bader_charge_e": -0.21}, "W_atom_farthest_off_a_site": {"height_A": 0.2, "neighbours_A": {"Si": [2.41], "W": [2.47, 2.54, 2.55, 2.79, 2.8, 2.93, 2.96, 3.04]}, "next_atom_beyond_those_A": 3.16, "Voronoi_volume_A3": 15.4, "from_the_nearest_W_site_A": 1.35}, "Si_to_that_A": 2.41, "host_atoms_well_off_their_sites": 2, "over_the_lowest_form_eV": {"r²SCAN": 0.0}}, {"form": "B", "Si": {"height_A": 2.08, "neighbours_A": {"W": [2.29, 2.36, 2.42, 2.56, 2.61, 2.63, 2.71, 2.76, 2.79]}, "next_atom_beyond_those_A": 3.25, "Voronoi_volume_A3": 13.2, "from_the_nearest_W_site_A": 0.85, "Bader_charge_e": -0.29}, "W_atom_farthest_off_a_site": {"height_A": 0.26, "neighbours_A": {"Si": [2.29], "W": [2.5, 2.73, 2.77, 2.78, 2.81, 2.86, 2.87, 2.97]}, "next_atom_beyond_those_A": 3.17, "Voronoi_volume_A3": 15.6, "from_the_nearest_W_site_A": 1.46}, "Si_to_that_A": 2.29, "host_atoms_well_off_their_sites": 1, "over_the_lowest_form_eV": {"r²SCAN": 0.05}}, {"form": "C", "Si": {"height_A": 1.04, "neighbours_A": {"W": [2.32, 2.37, 2.41, 2.63, 2.65, 2.67, 2.77, 2.78, 2.81, 2.93, 2.99]}, "next_atom_beyond_those_A": 3.8, "Voronoi_volume_A3": 13.1, "from_the_nearest_W_site_A": 1.76, "Bader_charge_e": -0.21}, "host_atoms_well_off_their_sites": 2, "over_the_lowest_form_eV": {"r²SCAN": 0.08}}, {"form": "D", "Si": {"height_A": 0.14, "neighbours_A": {"W": [2.37, 2.4, 2.46, 2.47, 2.59, 2.64, 2.8, 2.88]}, "next_atom_beyond_those_A": 3.16, "Voronoi_volume_A3": 14.6, "from_the_nearest_W_site_A": 1.86, "Bader_charge_e": -0.39}, "over_the_lowest_form_eV": {"r²SCAN": 0.27}}, {"form": "E", "Si": {"height_A": 0.27, "neighbours_A": {"W": [2.37, 2.38, 2.53, 2.55, 2.64, 2.74, 2.95, 2.96]}, "next_atom_beyond_those_A": 2.99, "Voronoi_volume_A3": 14.5, "from_the_nearest_W_site_A": 1.6, "Bader_charge_e": -0.38}, "host_atoms_well_off_their_sites": 4, "over_the_lowest_form_eV": {"r²SCAN": 0.59}}, {"form": "F", "Si": {"height_A": 0.08, "neighbours_A": {"W": [2.38, 2.41, 2.45, 2.51, 2.55, 2.58, 2.77, 2.95]}, "next_atom_beyond_those_A": 3.04, "Voronoi_volume_A3": 14.1, "from_the_nearest_W_site_A": 1.29, "Bader_charge_e": -0.41}, "W_atom_farthest_off_a_site": {"height_A": 0.74, "neighbours_A": {"Si": [2.38], "W": [2.48, 2.58, 2.61, 2.72, 2.83, 2.85, 2.87, 2.94, 2.95]}, "next_atom_beyond_those_A": 3.18, "Voronoi_volume_A3": 14.9, "from_the_nearest_W_site_A": 1.43}, "Si_to_that_A": 2.38, "host_atoms_well_off_their_sites": 3, "over_the_lowest_form_eV": {"r²SCAN": 1.14}}, {"form": "G", "Si": {"height_A": 0.11, "neighbours_A": {"W": [2.36, 2.42, 2.45, 2.45, 2.52, 2.57, 2.69]}, "next_atom_beyond_those_A": 3.1, "Voronoi_volume_A3": 14.1, "from_the_nearest_W_site_A": 1.11, "Bader_charge_e": -0.5}, "W_atom_farthest_off_a_site": {"height_A": 0.57, "neighbours_A": {"Si": [2.36], "W": [2.53, 2.61, 2.66, 2.7, 2.74, 2.77, 2.98, 3.07, 3.08, 3.09]}, "next_atom_beyond_those_A": 3.45, "Voronoi_volume_A3": 15.3, "from_the_nearest_W_site_A": 1.63}, "Si_to_that_A": 2.36, "host_atoms_well_off_their_sites": 2, "over_the_lowest_form_eV": {"r²SCAN": 1.2}}, {"form": "H", "Si": {"height_A": 0.84, "neighbours_A": {"W": [2.36, 2.42, 2.47, 2.49, 2.5, 2.55, 2.66, 2.83]}, "next_atom_beyond_those_A": 3.46, "Voronoi_volume_A3": 13.9, "from_the_nearest_W_site_A": 1.1, "Bader_charge_e": -0.48}, "W_atom_farthest_off_a_site": {"height_A": 0.7, "neighbours_A": {"Si": [2.42], "W": [2.52, 2.56, 2.65, 2.68, 2.69, 2.87]}, "next_atom_beyond_those_A": 3.16, "Voronoi_volume_A3": 16.2, "from_the_nearest_W_site_A": 1.5}, "Si_to_that_A": 2.42, "host_atoms_well_off_their_sites": 5, "over_the_lowest_form_eV": {"r²SCAN": 2.27}}], "main_hops": [{"hop": 1, "between_forms": ["F", "E"], "atoms_that_move_A": [["Si", 1.65], ["W", 0.81]], "Si_at_the_top": {"height_A": 0.17, "neighbours_A": {"W": [2.37, 2.41, 2.43, 2.47, 2.54, 2.63, 2.71]}, "next_atom_beyond_those_A": 3.22, "Voronoi_volume_A3": 14.7, "Bader_charge_e": -0.36}, "top_over_its_two_ends_eV": {"r²SCAN": [0.13, 0.68]}, "top_over_the_lowest_form_eV": {"r²SCAN": 1.27}}, {"hop": 2, "between_forms": ["E", "G"], "atoms_that_move_A": [["W", 0.92], ["Si", 0.86], ["W", 0.85]], "Si_at_the_top": {"height_A": 0.17, "neighbours_A": {"W": [2.39, 2.42, 2.43, 2.44, 2.63, 2.64, 2.65]}, "next_atom_beyond_those_A": 2.98, "Voronoi_volume_A3": 14.2, "Bader_charge_e": -0.52}, "top_over_its_two_ends_eV": {"r²SCAN": [0.83, 0.23]}, "top_over_the_lowest_form_eV": {"r²SCAN": 1.42}}, {"hop": 3, "between_forms": ["D", "H"], "atoms_that_move_A": [["Si", 2.19], ["W", 1.55], ["W", 1.45], ["W", 0.91], ["W", 0.84], ["W", 0.81]], "Si_at_the_top": {"height_A": 0.41, "neighbours_A": {"W": [2.31, 2.34, 2.39, 2.51, 2.54, 2.57, 2.61, 2.9]}, "next_atom_beyond_those_A": 3.23, "Voronoi_volume_A3": 13.4, "Bader_charge_e": -0.48}, "top_over_its_two_ends_eV": {"r²SCAN": [2.33, 0.32]}, "top_over_the_lowest_form_eV": {"r²SCAN": 2.59}}], "lowest_route_along_[1-10]": {"hops_in_a_repeat": 9, "repeat_A": {"[1-10]": 13.44, "[11-4]": 0.0}, "highest_hop": 2, "migration_barrier_eV": {"r²SCAN": 1.42, "PBEsol": 1.32, "RPBE": 1.27}}, "lowest_route_along_[11-4]": {"hops_in_a_repeat": 9, "repeat_A": {"[1-10]": 2.24, "[11-4]": 6.72}, "highest_hop": 3, "migration_barrier_eV": {"r²SCAN": 2.59, "PBEsol": 2.55, "RPBE": 2.38}}}], "result": {"in the perfect crystal": {"carried_in_r²SCAN_by": "Si in place of W, with one W vacancy", "activation_energy_eV": {"r²SCAN": 5.25, "PBEsol": 4.98, "RPBE": 4.69}}, "along [1-10]": {"carried_in_r²SCAN_by": "Si as an interstitial, or on a site beside an interstitial W atom", "activation_energy_eV": {"r²SCAN": 2.68, "PBEsol": 2.59, "RPBE": 2.47}}, "along [11-4]": {"carried_in_r²SCAN_by": "Si in place of W, with one W vacancy", "activation_energy_eV": {"r²SCAN": 3.19, "PBEsol": 3.23, "RPBE": 2.98}}, "segregation_energy_eV_negative_if_bound": {"r²SCAN": -2.1, "PBEsol": -1.96, "RPBE": -1.97}, "easiest_top_over_the_lowest_state_in_the_perfect_crystal_eV": {"r²SCAN": 0.58, "PBEsol": 0.63, "RPBE": 0.5}, "easiest_direction_less_the_perfect_crystal_eV": {"r²SCAN": -2.57, "PBEsol": -2.39, "RPBE": -2.22}, "agreement": "The methods agree on the sign. In r²SCAN, PBEsol and RPBE the activation energy is lower along the boundary. They span 0.35 eV, or 14% of the largest.", "with_the_segregation_energy_counted": {"about": "That difference plus the segregation energy is the change in the activation energy of the flux of Si, while it's dilute and in equilibrium with the perfect crystal. A strongly bound one soon fills its sites, and then gains less.", "easiest_direction_less_the_perfect_crystal_eV": {"r²SCAN": -4.67, "PBEsol": -4.34, "RPBE": -4.18}, "agreement": "The methods agree on the sign. In r²SCAN, PBEsol and RPBE that flux has a lower activation energy along the boundary. They span 0.49 eV, or 10% of the largest."}, "log10_rates": {"about": "The common logarithm of (kT/h) exp(−E/kT), per second, with that activation energy as E. The prefactor is assumed, and entropies and correlation are left out, so it may be off by a few powers of ten.", "at_100_C": {"easiest direction": {"r²SCAN": -23.3, "PBEsol": -22.1, "RPBE": -20.5, "spread": 2.8}, "perfect crystal": {"r²SCAN": -58.0, "PBEsol": -54.4, "RPBE": -50.5, "spread": 7.5}}, "at_400_C": {"easiest direction": {"r²SCAN": -6.9, "PBEsol": -6.2, "RPBE": -5.3, "spread": 1.6}, "perfect crystal": {"r²SCAN": -26.2, "PBEsol": -24.1, "RPBE": -22.0, "spread": 4.2}}}}, "structures": {"of": "Si as an interstitial, or on a site beside an interstitial W atom, at the boundary, relaxed in r²SCAN", "cell_A": [[11.2041, -6.7224, 0.0], [2.2408, 6.7224, 0.0], [0.0, 0.0, 26.5355]], "boundary_at_z_A": 13.27, "symbols": "W W W W W W W W W W W W W W W W W W W W W W W W W W W W W W W W W W W W W W W W W W W W W W W W W W W W W W W W W W W W W W W W W W W W W W W W W W W W W W W W W W W W W W W W W W W W W W W W W W W W W W W W W W W W W W W W W W W W W W W W W W W W W W W W W W W W W W W W W W W W W W W W W W W W Si", "lowest_form_A": [[1.91, 5.36, 0.0], [10.33, -1.67, 0.23], [5.7, 3.0, 0.77], [1.04, 2.96, 0.8], [7.98, -3.82, 0.98], [3.44, 1.23, 1.16], [7.95, 1.4, 1.28], [10.16, -5.34, 1.3], [5.78, 0.05, 1.89], [1.16, 0.06, 1.93], [3.32, 0.08, 24.6], [12.12, 0.03, 24.6], [9.99, 1.42, 25.21], [5.56, 1.39, 25.25], [1.02, 1.23, 25.32], [9.93, -3.83, 25.56], [7.91, 3.0, 25.69], [3.28, 2.98, 25.76], [7.58, -1.69, 26.28], [4.79, -1.35, 26.51], [4.48, 5.33, 26.53], [10.19, 0.07, 2.01], [3.47, -1.52, 2.42], [7.98, -1.52, 2.43], [12.36, -1.53, 2.5], [3.43, 3.7, 2.7], [5.71, -3.02, 2.79], [10.16, -3.03, 2.92], [5.68, 2.22, 3.41], [1.21, 2.22, 3.45], [7.93, -4.52, 3.52], [3.45, 0.73, 3.93], [7.93, 0.73, 3.98], [10.17, -6.0, 4.01], [5.7, -0.81, 4.47], [3.44, 5.9, 4.49], [10.16, -0.8, 4.55], [5.68, 4.41, 4.98], [7.92, -2.29, 5.03], [12.4, -2.31, 5.03], [3.44, 2.93, 5.49], [7.92, 2.93, 5.52], [10.16, -3.79, 5.56], [5.68, 1.42, 6.03], [1.2, 1.42, 6.06], [10.16, 1.44, 6.1], [3.44, -0.08, 6.55], [7.92, -0.07, 6.61], [12.4, -0.08, 6.61], [5.68, -1.58, 7.1], [3.43, 5.14, 7.08], [10.15, -1.57, 7.15], [5.67, 3.64, 7.61], [7.91, -3.08, 7.69], [12.38, -3.08, 7.64], [7.92, 2.15, 8.16], [3.42, 2.13, 8.12], [10.14, -4.57, 8.19], [5.67, 0.64, 8.65], [1.18, 0.64, 8.67], [10.15, 0.67, 8.71], [3.42, -0.89, 9.16], [7.92, -0.86, 9.24], [12.38, -0.86, 9.23], [3.41, 4.36, 9.68], [5.68, -2.35, 9.74], [10.13, -2.35, 9.77], [5.66, 2.83, 10.23], [1.16, 2.87, 10.28], [7.9, -3.84, 10.44], [7.89, 1.39, 10.74], [3.41, 1.33, 10.68], [10.16, -5.34, 10.77], [5.66, -0.17, 11.27], [10.17, -0.14, 11.33], [1.16, -0.21, 11.28], [3.39, -1.74, 11.75], [7.9, -1.43, 11.98], [12.38, -1.56, 11.92], [3.37, 3.56, 12.17], [5.61, -3.03, 12.44], [10.17, -3.02, 12.45], [5.82, 1.86, 12.94], [8.81, 1.36, 13.23], [9.18, -5.36, 13.26], [12.21, -4.89, 12.93], [3.43, 0.44, 13.07], [7.84, -2.99, 14.06], [12.39, -2.74, 14.3], [5.53, 4.06, 14.27], [10.08, -1.17, 14.42], [5.52, -1.26, 14.48], [3.38, 5.5, 14.48], [7.71, 0.05, 15.15], [12.39, 0.08, 15.25], [3.28, 0.18, 15.52], [10.04, 1.57, 15.7], [5.53, 1.64, 15.73], [1.07, 1.67, 15.77], [10.04, -3.6, 16.08], [7.78, 3.1, 16.06], [3.3, 3.22, 16.51], [7.78, -2.14, 16.68], [12.25, -2.08, 16.84], [5.56, 4.62, 16.86], [10.01, -0.65, 17.24], [5.55, -0.65, 17.28], [3.29, 6.11, 17.38], [7.78, 0.86, 17.77], [10.02, -5.83, 17.82], [3.3, 0.88, 17.98], [7.77, -4.38, 18.29], [5.56, 2.35, 18.37], [1.04, 2.37, 18.4], [10.0, -2.89, 18.83], [5.55, -2.9, 18.82], [3.29, 3.86, 18.99], [7.78, -1.41, 19.34], [12.24, -1.4, 19.43], [3.3, -1.41, 19.45], [10.01, 0.09, 19.88], [5.55, 0.09, 19.92], [1.04, 0.1, 19.98], [7.78, 1.58, 20.42], [10.0, -5.14, 20.44], [3.28, 1.58, 20.52], [7.77, -3.66, 20.94], [1.03, 3.07, 21.04], [5.54, 3.07, 21.03], [5.54, -2.17, 21.47], [10.0, -2.18, 21.49], [3.28, 4.54, 21.56], [7.77, -0.68, 21.96], [12.22, -0.71, 22.03], [3.29, -0.7, 22.04], [9.99, 0.81, 22.5], [5.53, 0.84, 22.55], [1.03, 0.81, 22.59], [9.99, -4.46, 23.03], [7.77, 2.3, 23.05], [3.28, 2.3, 23.12], [7.77, -2.96, 23.59], [12.2, -2.98, 23.78], [5.54, 3.79, 23.79], [5.58, -1.45, 24.01], [9.93, -1.48, 24.1], [3.25, 5.24, 24.1], [7.78, 0.12, 24.54], [3.36, 2.5, 14.29]], "top_of_the_easiest_route_A": [[1.91, 5.36, 0.0], [10.33, -1.67, 0.23], [5.7, 3.0, 0.77], [1.04, 2.96, 0.8], [7.98, -3.82, 0.98], [3.44, 1.23, 1.16], [7.95, 1.4, 1.28], [10.16, -5.34, 1.3], [5.78, 0.05, 1.89], [1.16, 0.06, 1.93], [3.32, 0.08, 24.6], [12.12, 0.03, 24.6], [9.99, 1.42, 25.21], [5.56, 1.39, 25.25], [1.02, 1.23, 25.32], [9.93, -3.83, 25.56], [7.91, 3.0, 25.69], [3.28, 2.98, 25.76], [7.58, -1.69, 26.28], [4.79, -1.35, 26.51], [4.48, 5.33, 26.53], [10.19, 0.09, 2.0], [3.45, -1.48, 2.42], [7.98, -1.48, 2.41], [12.36, -1.49, 2.5], [3.42, 3.74, 2.71], [5.7, -2.97, 2.76], [10.16, -2.98, 2.91], [5.66, 2.27, 3.4], [1.2, 2.26, 3.44], [7.92, -4.47, 3.5], [3.43, 0.79, 3.93], [7.91, 0.8, 3.96], [10.17, -5.94, 4.0], [5.67, -0.73, 4.47], [3.43, 5.97, 4.5], [10.15, -0.73, 4.54], [5.65, 4.5, 4.98], [7.9, -2.2, 5.0], [12.39, -2.23, 5.04], [3.41, 3.02, 5.5], [7.89, 3.03, 5.49], [10.16, -3.7, 5.55], [5.64, 1.54, 6.02], [1.18, 1.52, 6.08], [10.15, 1.54, 6.06], [3.4, 0.04, 6.57], [7.89, 0.04, 6.56], [12.39, 0.03, 6.61], [5.63, -1.45, 7.07], [3.4, 5.26, 7.12], [10.14, -1.47, 7.12], [5.63, 3.78, 7.61], [7.88, -2.93, 7.6], [12.38, -2.96, 7.68], [7.86, 2.3, 8.11], [3.39, 2.28, 8.16], [10.14, -4.44, 8.17], [5.62, 0.8, 8.64], [1.16, 0.79, 8.71], [10.11, 0.8, 8.63], [3.37, -0.71, 9.21], [7.86, -0.69, 9.17], [12.37, -0.72, 9.25], [3.37, 4.51, 9.76], [5.61, -2.17, 9.68], [10.14, -2.2, 9.73], [5.61, 3.06, 10.23], [1.15, 3.03, 10.44], [7.86, -3.64, 10.15], [7.83, 1.59, 10.7], [3.39, 1.54, 10.75], [10.11, -5.17, 10.75], [5.61, 0.04, 11.24], [10.06, 0.06, 11.14], [1.15, 0.0, 11.37], [3.36, -1.4, 11.91], [7.86, -1.39, 11.81], [12.37, -1.36, 12.0], [3.47, 3.74, 12.46], [5.59, -2.89, 12.25], [10.04, -2.84, 12.42], [5.54, 2.14, 12.8], [7.93, 0.95, 13.24], [7.89, -4.38, 12.64], [10.9, -5.32, 13.29], [2.5, 1.37, 13.3], [7.46, -2.64, 14.41], [12.33, -3.08, 14.08], [5.97, 4.08, 14.36], [9.98, -1.62, 14.79], [5.68, -0.64, 13.84], [3.41, 5.45, 14.47], [7.82, -0.09, 15.52], [12.34, -0.16, 15.3], [3.42, -0.04, 15.26], [10.04, 1.46, 15.64], [5.62, 1.48, 15.67], [1.11, 1.47, 15.74], [10.05, -3.83, 16.2], [7.82, 2.9, 16.24], [3.39, 2.99, 16.04], [7.83, -2.33, 16.94], [12.33, -2.32, 16.78], [5.54, 4.46, 16.86], [10.09, -0.8, 17.35], [5.56, -0.8, 17.29], [3.34, 5.94, 17.3], [7.8, 0.74, 17.92], [10.06, -6.01, 17.84], [3.34, 0.76, 17.84], [7.82, -4.55, 18.36], [5.54, 2.22, 18.35], [1.1, 2.21, 18.35], [10.07, -3.04, 18.88], [5.55, -3.01, 18.88], [3.32, 3.71, 18.87], [7.8, -1.53, 19.44], [12.3, -1.54, 19.41], [3.3, -1.51, 19.42], [10.05, -0.04, 19.94], [5.54, -0.02, 19.93], [1.07, -0.02, 19.93], [7.78, 1.49, 20.46], [10.04, -5.26, 20.45], [3.3, 1.48, 20.46], [7.79, -3.76, 20.98], [1.07, 2.96, 21.01], [5.54, 2.99, 21.01], [5.54, -2.24, 21.49], [10.03, -2.27, 21.51], [3.3, 4.45, 21.52], [7.78, -0.75, 22.0], [12.26, -0.8, 22.03], [3.3, -0.77, 22.03], [10.01, 0.75, 22.53], [5.53, 0.78, 22.55], [1.05, 0.74, 22.57], [10.02, -4.52, 23.04], [7.77, 2.26, 23.06], [3.29, 2.25, 23.09], [7.78, -3.0, 23.61], [12.23, -3.03, 23.76], [5.54, 3.75, 23.77], [5.57, -1.48, 24.02], [9.95, -1.51, 24.1], [3.26, 5.2, 24.1], [7.78, 0.1, 24.55], [10.81, 0.2, 13.44]]}, "notes_on_the_results": {"doubts": ["For Si in place of W, with one W vacancy, at the boundary: in this narrow cell it can travel through its periodic image, by a closed row of displaced atoms or by leaving a part of itself behind, which is no lone defect's route. Such forms, and the hops whose proposed paths do so, were set aside. ", "For Si as an interstitial, or on a site beside an interstitial W atom, at the boundary: in this narrow cell it can travel through its periodic image, by a closed row of displaced atoms or by leaving a part of itself behind, which is no lone defect's route. Such forms, and the hops whose proposed paths do so, were set aside. ", "For Si as an interstitial, or on a site beside an interstitial W atom, at the boundary: its highest hop along [11-4] moves 6 atoms at once, by 7.8 Å in all, in a cell only 7.1 Å wide, so its barrier may depend on that width."]}, "run_times": ["search for forms and paths on the learned potential PET-MAD, 49 runs (127 to 149 atoms): 3 to 1,972 s each on 8 vCPUs (AMD EPYC, Intel Xeon).", "search for forms and paths on the learned potential PET-MAD, 4 runs (147 to 149 atoms): 1,620 to 8,836 s each on 16 vCPUs (AMD EPYC, Intel Xeon).", "force constants on the learned potential PET-MAD, from which DFT's optimiser starts, 48 runs (147 to 149 atoms): 32 to 515 s each on 8 vCPUs (AMD EPYC, Intel Xeon).", "r²SCAN relaxations of forms, paths and saddles in the DFT code, 59 runs (147 to 149 atoms): 10 to 288 s each on one H100.", "r²SCAN single point, with a search for lower electronic states, in the DFT code, 26 runs (127 to 149 atoms): 30 to 52 s each on one H100.", "PBEsol stresses of the perfect crystal, for its lattice, in the DFT code (1 atoms): 4 s on 16 vCPUs (AMD EPYC).", "PBEsol single point, with a search for lower electronic states, in the DFT code, 12 runs (127 to 149 atoms): 13 to 32 s each on one H100.", "RPBE stresses of the perfect crystal, for its lattice, in the DFT code (1 atoms): 5 s on 16 vCPUs (AMD EPYC).", "RPBE single point, with a search for lower electronic states, in the DFT code, 12 runs (127 to 149 atoms): 16 to 36 s each on one H100.", "r²SCAN single point, with a search for lower electronic states, in the DFT code, 2 runs (128 to 148 atoms): 241 to 828 s each on 16 vCPUs (AMD EPYC).", "PBEsol single point, with a search for lower electronic states, in the DFT code, 2 runs (128 to 148 atoms): 88 to 522 s each on 16 vCPUs (AMD EPYC, Intel Xeon).", "RPBE single point, with a search for lower electronic states, in the DFT code, 2 runs (128 to 148 atoms): 81 to 412 s each on 16 vCPUs (AMD EPYC, Intel Xeon).", "r²SCAN relaxations of forms, paths and saddles in the DFT code, 5 runs (127 to 128 atoms): 395 to 624 s each on 8 vCPUs (Intel Xeon)."]}